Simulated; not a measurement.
{"subject": "Segregation of Ti in place of Ni to the coincidence interface of NiAl(110) with Si-terminated 3C-SiC(111)", "series": ["Guests in place of Ni at the coincidence interface of NiAl(110) with Si-terminated 3C-SiC(111), in which the guest changes", "Ti in place of Ni at the interfaces of NiAl (CsCl type), in which the other material or the faces that meet changes"], "method": "Plane-wave PAW r²SCAN, at a cutoff of 480 eV, with no spin–orbit coupling, zero-point energy or entropy. The periodic cell has 232 sites and one guest for every 1.16 nm² of the interface, 8.1 Å from its images. Its size is fixed, and its second interface, whose atoms are held, is 12.2 Å away across the NiAl. The learned potential PET-MAD proposed forms at the interface from 82 starts. r²SCAN relaxed 7 of those forms, mostly the likeliest to be lowest. The perfect crystal, in a cell of 128 sites, was searched likewise. Throughout, the perfect crystal included, the guest replaces one Ni atom. It may prefer another sort of site, which isn't compared here. A guest beside a vacancy wasn't tried, and a large one may lie lower there. Nor was it tried on the sites of the SiC or inside that, where it may lie lower. Relaxations ran to 0.015 eV/Å, looser than the program's default, on 3 k-points with a Gaussian smearing of 0.25 eV. Each energy is a single point on 22 k-points, at a smearing of 0.15 eV, with a search for lower electronic states, extrapolated to no smearing. In those the program solves a few k-points and interpolates to the rest, which isn't its default, and the search's trials take a coarser mesh. The other cells' meshes are about as dense. The other methods are such single points on r²SCAN's lowest structures, scaled to their own volume of NiAl: PBEsol (390 eV, lengths × 0.9993) and RPBE (390 eV, lengths × 1.0186). Neighbours are an element's atoms up to 1.25 times as far as its nearest. A segregation energy is a form's energy less that of the guest's lowest form in the perfect crystal, so a negative one means that the interface binds it. Whether the guest would dissolve or precipitate isn't tested.", "known_errors": "In our tests on 6 cases at interfaces, twice the area moved the lowest segregation energy by 0.04 eV on average (8% of the mean size, and at most 0.11 eV), and the change in the work of separation by 0.07 eV on average (8% of the mean size, and at most 0.18 eV). Harder searches on other potentials found a form over 0.05 eV lower, in the bulk or at the interface, in none of 20 random cases, and on the faces in 4 of 20. None of those tests had a compound wire or SiO2. ", "lab_check": "Too few measurements could be compared to pass or fail our segregation energies at interfaces. Against the only one, a loosely measured enthalpy at Al's interface with Al₂O₃, r²SCAN bound the guest too weakly, by 57% of the measured size.", "clean_interface": {"method": "r²SCAN", "surface_cells_of_wire_and_partner": [10, 14], "angle_between_their_shortest_lattice_vectors_deg": 10.9, "wire_strain_percent": 0, "partner_principal_strains_percent": [1.4, -0.6], "wire_thickness_A": 12.2, "partner_thickness_A": 10.4, "wire_atoms_in_a_full_layer": 20, "wire_atoms_added_at_the_interface": 0, "wires_outer_layers": [{"atoms": 20, "spacing_from_the_partners_first_layer_A": 2.3}], "pairs_across_the_interface": {"Al-C": {"shortest_A": 3.08}, "Al-Si": {"shortest_A": 2.46, "within_2.78_A": {"pairs_per_nm2": 5.2, "mean_A": 2.58}}, "Ni-C": {"shortest_A": 2.21, "within_2.4_A": {"pairs_per_nm2": 0.9, "mean_A": 2.21}}, "Ni-Si": {"shortest_A": 2.33, "within_2.82_A": {"pairs_per_nm2": 11.2, "mean_A": 2.45}}}, "work_of_separation_J_m2": 3.04, "work_of_adhesion_against_a_perfect_face_J_m2": 3.04, "work_of_parting_one_layer_within_the_wire_J_m2": 3.46, "found_by": "learned potentials' searches over translations and the number of the wire's formula units, with the lowest forms relaxed in r²SCAN. The orientation and termination were chosen, and the interface was kept sharp."}, "in_the_perfect_crystal": [{"form": "in place of Ni", "r²SCAN": {"site_without_the_guest": {"neighbours": "8 Al at a mean 2.48 Å and 6 Ni at a mean 2.86 Å", "Voronoi_volume_A3": 11.7}, "guest_to_neighbours_A": {"Al": [2.6, 2.6, 2.6, 2.6, 2.6, 2.6, 2.6, 2.6], "Ni": [2.83, 2.83, 2.83, 2.83, 2.84, 2.84]}, "guest_Voronoi_volume_A3": 12.9, "largest_move_of_the_host_A": 0.12, "guest_Bader_charge_e": 0.86, "guest_Hirshfeld_moment_muB": 0.91}, "PBEsol": {"guest_Hirshfeld_moment_muB": 0.0}, "RPBE": {"guest_Hirshfeld_moment_muB": 0.1}}], "at_the_interface": [{"form": "in place of Ni, 0.4 Å from the plane", "such_places_per_nm2": 0.86, "r²SCAN": {"site_without_the_guest": {"neighbours": "1 C at a mean 2.21 Å, 3 Si at a mean 2.42 Å, 6 Al at a mean 2.74 Å and 3 Ni at a mean 3.08 Å", "Voronoi_volume_A3": 13.0}, "guest_to_neighbours_A": {"C": [2.37], "Al": [2.62, 2.63, 2.64, 2.69, 2.82, 2.88], "Si": [2.63, 2.63, 2.64], "Ni": [2.79, 2.92, 3.17, 3.18]}, "guest_Voronoi_volume_A3": 13.9, "largest_move_of_the_host_A": 0.18, "guest_Bader_charge_e": 1.04, "guest_Hirshfeld_moment_muB": 0.0, "segregation_energy_eV": -2.39}, "PBEsol": {"guest_Hirshfeld_moment_muB": 0.0}, "RPBE": {"guest_Hirshfeld_moment_muB": 0.0}}, {"form": "in place of Ni, 1.0 Å from the plane (the roomiest site)", "such_places_per_nm2": 0.86, "r²SCAN": {"site_without_the_guest": {"neighbours": "6 Al at a mean 2.53 Å, 2 Si at a mean 2.69 Å, 4 Ni at a mean 2.96 Å and 1 C at a mean 2.94 Å", "Voronoi_volume_A3": 13.4}, "guest_off_that_site_A": 0.52, "guest_to_neighbours_A": {"C": [2.39], "Si": [2.54, 2.63, 2.75], "Al": [2.59, 2.62, 2.66, 2.81, 2.82, 2.88], "Ni": [2.95, 2.97, 3.07, 3.29]}, "guest_Voronoi_volume_A3": 14.3, "largest_move_of_the_host_A": 0.29, "guest_Bader_charge_e": 1.04, "guest_Hirshfeld_moment_muB": 0.64, "segregation_energy_eV": -2.29}}, {"form": "in place of Ni, 0.7 Å from the plane", "such_places_per_nm2": 0.86, "r²SCAN": {"site_without_the_guest": {"neighbours": "6 Al at a mean 2.47 Å, 2 Si at a mean 2.80 Å, 4 Ni at a mean 2.85 Å and 2 C at a mean 3.39 Å", "Voronoi_volume_A3": 12.8}, "guest_off_that_site_A": 0.74, "guest_to_neighbours_A": {"C": [2.37], "Si": [2.57, 2.64, 2.68], "Al": [2.57, 2.6, 2.68, 2.72, 2.85, 2.85], "Ni": [2.74, 2.97, 3.09, 3.25]}, "guest_Voronoi_volume_A3": 13.8, "largest_move_of_the_host_A": 0.58, "guest_Bader_charge_e": 1.01, "guest_Hirshfeld_moment_muB": 0.0, "segregation_energy_eV": -1.91}}, {"form": "in place of Ni, 0.6 Å from the plane", "such_places_per_nm2": 0.86, "r²SCAN": {"site_without_the_guest": {"neighbours": "6 Al at a mean 2.50 Å, 1 Si at a mean 2.42 Å, 4 Ni at a mean 2.93 Å and 3 C at a mean 3.54 Å", "Voronoi_volume_A3": 13.3}, "guest_off_that_site_A": 0.79, "guest_to_neighbours_A": {"C": [2.44], "Si": [2.48, 2.61, 2.96], "Al": [2.57, 2.58, 2.73, 2.84, 2.91, 2.95], "Ni": [2.99, 3.05, 3.1, 3.39]}, "guest_Voronoi_volume_A3": 14.9, "largest_move_of_the_host_A": 0.44, "guest_Bader_charge_e": 1.05, "guest_Hirshfeld_moment_muB": 0.57, "segregation_energy_eV": -1.74}}, {"form": "in place of Ni, 0.9 Å from the plane", "such_places_per_nm2": 0.86, "r²SCAN": {"site_without_the_guest": {"neighbours": "6 Al at a mean 2.54 Å, 3 Si at a mean 2.77 Å, 4 Ni at a mean 2.95 Å and 3 C at a mean 3.32 Å", "Voronoi_volume_A3": 13.1}, "guest_to_neighbours_A": {"Si": [2.53, 2.54, 3.05], "Al": [2.56, 2.6, 2.66, 2.81, 2.82, 2.93], "C": [2.69, 3.26], "Ni": [2.81, 2.88, 3.19, 3.21]}, "guest_Voronoi_volume_A3": 14.4, "largest_move_of_the_host_A": 0.18, "guest_Bader_charge_e": 1.0, "guest_Hirshfeld_moment_muB": 0.45, "segregation_energy_eV": -1.43}}, {"form": "in place of Ni, 0.7 Å from the plane", "such_places_per_nm2": 0.86, "r²SCAN": {"site_without_the_guest": {"neighbours": "6 Al at a mean 2.50 Å, 1 Si at a mean 2.40 Å and 4 Ni at a mean 2.91 Å", "Voronoi_volume_A3": 13.1}, "guest_off_that_site_A": 0.63, "guest_to_neighbours_A": {"Si": [2.44, 2.64], "Al": [2.52, 2.62, 2.74, 2.78, 2.8, 2.99], "C": [2.68, 3.28], "Ni": [2.73, 3.09, 3.12, 3.3]}, "guest_Voronoi_volume_A3": 14.5, "largest_move_of_the_host_A": 0.35, "guest_Bader_charge_e": 0.99, "guest_Hirshfeld_moment_muB": 0.45, "segregation_energy_eV": -1.18}}, {"form": "in place of Ni, 3.3 Å from the plane (the tightest site)", "such_places_per_nm2": 0.86, "r²SCAN": {"site_without_the_guest": {"neighbours": "8 Al at a mean 2.47 Å and 6 Ni at a mean 2.88 Å", "Voronoi_volume_A3": 11.6}, "guest_to_neighbours_A": {"Al": [2.58, 2.58, 2.58, 2.6, 2.6, 2.6, 2.61, 2.62], "Ni": [2.75, 2.81, 2.82, 2.85, 2.91, 2.92]}, "guest_Voronoi_volume_A3": 12.9, "largest_move_of_the_host_A": 0.16, "guest_Bader_charge_e": 0.84, "guest_Hirshfeld_moment_muB": 0.94, "segregation_energy_eV": 0.01}}], "lowest_form": {"segregation_energy_eV": {"r²SCAN": -2.39, "PBEsol": -2.34, "RPBE": -2.14}, "agreement": "The methods agree on the sign. In r²SCAN, PBEsol and RPBE the interface binds the guest. They span 0.25 eV, or 10% of the largest."}, "cohesion": {"method": "The cell is parted between its two materials by 13 Å of vacuum, with a dipole correction, and relaxed. The change in the work of separation is the guest's energy on the faces less that in its lowest form at the interface (Rice and Wang's measure), so a positive one strengthens it and a negative one embrittles it. This is ideal brittle parting, with no plasticity, and it matters only as far as the guest gathers there. r²SCAN relaxed 2 of the potential's forms on the faces. The two materials stay joined at the cell's second interface.", "lab_check": "This sort missed its lab check, of the sign of a guest's effect on adhesion. With the guest in the lowest form that counted on either face, r²SCAN (in some cases r²SCAN+rVV10) had the right sign in 12 of 13 cases where it lowers a measured adhesion, and in 6 of 11 where it raises one (3 of 11 before we found values on oxides' faces unsound, and stopped counting them). With the guest kept on the wire's face those were 9 of 13 and 9 of 11. Most of the measurements are loose, and a bare face can be far more reactive than a real one.", "doubts": ["Some of these results are doubtful; see the notes after them."], "with_the_guest_on_the_face_of_the_wire": {"form": "in place of Ni, 0.3 Å beyond the outermost plane of the face of NiAl", "r²SCAN": {"site_without_the_guest": {"neighbours": "6 Al at a mean 2.45 Å and 4 Ni at a mean 2.83 Å"}, "guest_off_that_site_A": 0.51, "guest_to_neighbours_A": {"Al": [2.67, 2.67, 2.68, 2.68, 2.77, 2.78], "Ni": [2.85, 2.86, 3.1, 3.13]}, "largest_move_of_the_host_A": 0.19, "guest_Bader_charge_e": 0.88, "guest_Hirshfeld_moment_muB": 1.15, "change_in_work_function_eV": -0.15, "segregation_energy_eV": -0.99}, "PBEsol": {"guest_Hirshfeld_moment_muB": 0.0}, "RPBE": {"guest_Hirshfeld_moment_muB": 0.57}, "change_in_work_of_separation_eV_per_guest": {"r²SCAN": 1.4, "PBEsol": 1.51, "RPBE": 1.39}, "at_this_coverage": {"r²SCAN": {"J_m2": 0.19, "percent_of_the_clean_work": 6.4}}, "agreement": "The methods agree on the sign. In r²SCAN, PBEsol and RPBE it raises the work of this parting, which isn't the easiest. They span 0.12 eV, or 8% of the largest."}, "with_the_guest_on_the_face_of_the_other_material": {"form": "1.7 Å beyond the outermost plane of the face of SiC, with one Ni site left empty on the other face", "r²SCAN": {"site_without_the_guest": {"neighbours": "6 Al at a mean 2.45 Å and 4 Ni at a mean 2.83 Å"}, "guest_to_neighbours_A": {"C": [2.38], "Si": [2.46, 2.48, 2.5]}, "largest_move_of_the_host_A": 0.12, "guest_Bader_charge_e": 1.05, "guest_Hirshfeld_moment_muB": 0.9, "change_in_work_function_eV": -0.94, "segregation_energy_eV": -1.11}, "PBEsol": {"guest_Hirshfeld_moment_muB": 0.65}, "RPBE": {"guest_Hirshfeld_moment_muB": 0.77}, "change_in_work_of_separation_eV_per_guest": {"r²SCAN": 1.28, "PBEsol": 1.23, "RPBE": 1.19}, "at_this_coverage": {"r²SCAN": {"J_m2": 0.18, "percent_of_the_clean_work": 5.8}}, "agreement": "The methods agree on the sign. In r²SCAN, PBEsol and RPBE it raises the work of separation of the interface. They span 0.09 eV, or 7% of the largest."}, "notes_on_the_results": {"doubts": ["In r²SCAN, PBEsol and RPBE, on the faces, the cell without the guest is magnetic, and the guest can change its moments."]}}, "structure": {"about": "The lowest form at the interface, relaxed in r²SCAN, in Å, from the guest outwards. The interface is normal to z.", "cell": [[0.0, 8.099, 0.0], [-14.318, 0.0, 0.0], [-0.861, 0.556, 22.527]], "atoms": "Ti 0.00 0.00 0.00; C 0.04 -0.01 2.37; Al -1.47 -2.12 -0.48; Si -0.31 -1.81 1.88; Si 1.83 0.56 1.80; Al -1.52 2.08 -0.51; Al 1.52 -2.09 -0.50; Si -1.40 1.17 1.91; Al 1.52 2.16 -0.50; Ni 2.75 0.12 -0.46; Al -1.44 -0.01 -2.42; Al 1.41 0.01 -2.51; Ni -2.90 -0.15 -0.32; Ni 0.01 2.01 -2.45; Ni 0.03 -2.03 -2.45; Si 0.66 3.47 1.80; C 2.05 2.31 2.48; C -1.03 2.90 2.50; C -2.02 -2.34 2.49; C 1.06 -2.92 2.52; Si -3.36 -1.14 1.86; Ni 0.09 3.99 -0.48; C -3.06 0.58 2.56; C 3.14 -0.63 2.46; Si 2.77 -2.41 1.88; Ni 2.86 -1.98 -2.58; Ni -2.85 -2.07 -2.53; Si 0.03 -0.01 4.34; Ni -2.89 2.06 -2.50; Ni 2.85 2.05 -2.56; Ni -0.01 0.04 -4.52; Al 4.29 -1.95 -0.55; Al -4.33 -2.04 -0.50; Al 4.30 2.10 -0.54; Al -4.35 2.05 -0.51; Al -4.29 0.01 -2.44; Al 4.23 0.05 -2.54; Al 1.48 -4.02 -2.50; Ni -2.83 -4.05 -0.53; Al -1.40 -4.05 -2.51; Ni 3.01 -3.98 -0.23; Si -2.42 4.03 1.79; Si 3.74 2.93 1.88; Si -4.44 1.72 1.94; Al -1.39 -1.99 -4.53; Si 4.85 -0.02 1.77; Al -1.43 2.05 -4.52; Al 1.41 2.06 -4.55; Al 1.42 -1.99 -4.58; C 0.36 1.73 4.97; Ni -2.84 0.01 -4.45; C 1.39 -1.16 4.97; C -1.67 -0.59 4.99; Si -1.01 2.89 4.38; Si 2.07 2.30 4.37; Ni 2.83 0.05 -4.56; Si -2.02 -2.34 4.39; Si 1.05 -2.92 4.40; Si 3.11 -0.60 4.37; Si -3.05 0.57 4.44; Ni 5.55 0.06 -0.52; Ni -5.83 -0.05 -0.47; C -5.07 -1.76 2.48; C -4.08 3.47 2.54; C 5.11 1.73 2.49; C 4.14 -3.48 2.58; Ni 0.02 -4.02 -4.50; C -0.65 -3.48 5.01; C -2.70 2.32 5.03; C 3.43 1.14 5.00; Al 4.28 -4.00 -2.46; Al -4.32 -4.04 -2.50; Ni 5.68 -1.94 -2.55; Al -4.28 -1.99 -4.51; Ni 5.68 2.05 -2.51; Al 4.25 -1.99 -4.58; Al -4.31 2.05 -4.52; Al 4.29 2.07 -4.56; Ni -5.76 2.04 -2.48; Ni -5.75 -1.99 -2.54; Ni -2.85 -4.02 -4.52; Si -6.42 -0.58 1.82; Ni 2.86 -4.03 -4.55; Al -1.45 0.06 -6.56; C -6.13 1.14 2.55; Si -5.45 -3.52 1.83; Al 1.40 0.05 -6.60; C 6.19 -1.19 2.46; Si 5.83 -2.97 1.87; C 2.42 4.04 5.02; C -3.72 -2.89 5.03; Ni -0.01 2.08 -6.57; Si -4.07 3.47 4.41; C -4.75 -0.02 5.05; Ni 5.74 -3.88 -0.36; Si -5.08 -1.75 4.39; Ni 0.00 -1.97 -6.65; C 4.48 -1.74 5.02; Ni -5.72 -3.94 -0.48; Si 5.13 1.72 4.39; Si 4.13 -3.49 4.44; Si 0.37 1.73 6.87; Si 1.39 -1.16 6.88; Si -1.67 -0.59 6.90; Ni -5.73 0.01 -4.49; Ni 5.70 0.04 -4.54; Ni -2.85 -1.99 -6.52; Al 7.13 -1.97 -0.52; Al 7.12 2.08 -0.51; Ni 2.84 2.07 -6.57; Ni -2.87 2.10 -6.55; Si 6.83 2.32 1.93; Ni 2.84 -1.96 -6.66; Al 7.12 0.04 -2.49; Si -6.12 1.14 4.43; Si 6.18 -1.18 4.38; C -1.32 1.16 7.49; C 1.73 0.58 7.49; C -0.31 -1.73 7.52; Si -0.65 -3.47 6.90; Si -2.69 2.31 6.91; Si 3.44 1.15 6.89; Al -1.41 -3.99 -6.54; Al -4.29 0.06 -6.51; Al 1.44 -3.99 -6.59; Al 4.27 0.04 -6.58; C -5.76 2.89 5.05; C 5.49 3.46 5.05; C 6.50 0.56 5.03; Ni 5.69 -4.00 -4.50; C 0.72 3.47 7.50; Ni -5.75 -4.00 -4.49; C 2.75 -2.30 7.51; Si -3.71 -2.89 6.91; Si 2.42 4.04 6.91; C -3.37 -1.17 7.56; Si 4.46 -1.74 6.91; Si -4.74 -0.01 6.95; Al 7.11 -4.01 -2.46; C -7.12 4.04 2.57; Al 7.12 -1.99 -4.52; Ni -0.07 0.09 -8.67; Al 7.14 2.07 -4.53; C -6.78 -2.31 5.03; Al -4.31 -4.00 -6.50; Al 4.29 -4.00 -6.59; Ni -5.74 -1.98 -6.46; C -2.35 4.06 7.53; C -4.39 1.74 7.55; C 3.79 2.88 7.52; Ni 5.70 -1.96 -6.56; C 4.80 0.00 7.55; Al -1.47 -1.91 -8.61; Al -1.47 2.13 -8.56; Ni -5.73 2.08 -6.55; Ni 5.72 2.05 -6.57; Al 1.42 2.09 -8.59; Al 1.43 -1.96 -8.72; Ni 2.84 0.04 -8.63; Ni -2.93 0.12 -8.62; Si -7.12 4.04 4.43; Si -5.76 2.88 6.93; Ni 0.01 -3.96 -8.61; Si 5.49 3.46 6.93; Si 6.51 0.57 6.94; Si -1.31 1.18 9.38; Si 1.73 0.59 9.38; Si -0.28 -1.74 9.42; Al -4.32 -1.93 -8.45; Al 7.16 0.05 -6.53; Al 4.32 2.04 -8.58; Ni -2.88 -3.93 -8.53; Al -4.33 2.11 -8.56; Al 4.33 -2.00 -8.65; C -5.42 -3.46 7.54; Si -6.78 -2.31 6.93; C 5.84 -2.89 7.55; C -6.44 -0.58 7.60; Ni 2.91 -4.01 -8.69; C 0.03 0.01 10.02; Si 0.73 3.45 9.40; Si 2.76 -2.30 9.41; Si -3.35 -1.16 9.49; Ni -5.76 0.05 -8.59; Ni 5.75 0.00 -8.59; C -2.99 0.60 9.97; C -0.96 2.90 10.00; C 6.86 2.31 7.55; Al 7.14 -4.01 -6.52; C 1.07 -2.88 10.01; C 2.09 2.31 10.00; Si -2.32 4.03 9.41; C 3.07 -0.55 10.07; Si -4.36 1.77 9.44; C -1.97 -2.32 10.10; Si 3.78 2.88 9.43; Si 4.78 0.00 9.43; Al 1.33 0.13 -10.64; Al -1.60 0.19 -10.62; Ni -0.07 2.21 -10.51; Ni -0.14 -1.86 -10.67; Ni -5.70 -3.98 -8.53; Ni -3.11 -1.90 -10.46; Ni 2.90 1.98 -10.51; Ni 5.78 -4.04 -8.63; Ni -2.93 2.30 -10.51; Al 7.18 -1.99 -8.47; Ni 3.03 -2.05 -10.69; C 4.11 -3.46 9.95; Al -1.45 -3.85 -10.57; Al 7.19 2.05 -8.57; C -4.04 3.50 10.06; Si -5.42 -3.47 9.40; Si 5.80 -2.87 9.44; C 5.16 1.73 10.07; Al 1.48 -4.00 -10.63; Al -4.38 0.14 -10.58; Al 4.28 -0.02 -10.64; C -5.07 -1.75 10.17; Si -6.44 -0.59 9.52; C -6.08 1.19 10.09; C 6.14 -1.13 10.13; Ni -5.71 -1.96 -10.38; Al -4.29 -3.92 -10.55; Ni 5.78 1.89 -10.50; Al 4.44 -4.10 -10.64; Ni 6.01 -2.02 -10.49; Si -7.47 2.32 9.44; Ni -5.72 2.09 -10.68; Al 7.17 0.03 -10.70; C -7.12 4.05 10.08; Al 7.27 -4.08 -10.55"}, "run_times": ["relaxations with the learned potential PET-MAD, which propose the guest's sites, 3 runs (128 to 232 atoms): 52 to 712 s each on 16 vCPUs (AMD EPYC).", "r²SCAN relaxation, 13 runs (128 to 232 atoms): 86 to 1,072 s each on 8 vCPUs (AMD EPYC, AMD EPYC 9755, Intel Xeon).", "r²SCAN single point, with a search for lower electronic states, in the DFT code, 5 runs (128 to 232 atoms): 30 to 196 s each on one H200.", "PBEsol stresses of the perfect crystal, for its lattice, in the DFT code (2 atoms): 5 s on 16 vCPUs (AMD EPYC).", "PBEsol single point, with a search for lower electronic states, in the DFT code (128 atoms): 272 s on 16 vCPUs (AMD EPYC).", "PBEsol single point, with a search for lower electronic states, in the DFT code, 3 runs (128 to 232 atoms): 18 to 26 s each on one H200.", "RPBE stresses of the perfect crystal, for its lattice, in the DFT code (2 atoms): 7 s on 16 vCPUs (AMD EPYC).", "RPBE single point, with a search for lower electronic states, in the DFT code (128 atoms): 554 s on 16 vCPUs (Intel Xeon).", "RPBE single point, with a search for lower electronic states, in the DFT code, 3 runs (128 to 232 atoms): 18 to 26 s each on one H200.", "r²SCAN single point, with a search for lower electronic states, in the DFT code, 3 runs (232 atoms): 631 to 1,994 s each on 16 vCPUs (AMD EPYC, Intel Xeon).", "r²SCAN single point, with a search for lower electronic states, in the DFT code, in which at least one calculation stopped for want of memory, 5 runs (232 atoms): 728 to 2,447 s each on 16 vCPUs (AMD EPYC, Intel Xeon).", "r²SCAN single point, with a search for lower electronic states, in the DFT code, 4 runs (232 atoms): 591 to 906 s each on 32 vCPUs (AMD EPYC, Intel Xeon).", "r²SCAN relaxation, 7 runs (232 atoms): 17 to 36 s each on one H100.", "r²SCAN single point, with a search for lower electronic states, in the DFT code, 7 runs (232 atoms): 39 to 136 s each on one H100.", "PBEsol single point, with a search for lower electronic states, in the DFT code, 3 runs (232 atoms): 24 to 53 s each on one H100.", "RPBE single point, with a search for lower electronic states, in the DFT code, 3 runs (232 atoms): 34 to 73 s each on one H100.", "r²SCAN relaxation, 2 runs (232 atoms): 18 to 28 s each on one H200."]}